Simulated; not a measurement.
{"formula": "Li2SrHfF8", "space_group": "I-4", "property": "effective masses", "method": {"name": "r²SCAN without spin–orbit coupling or phonons, as the bare bands' conductivity masses, averaged over each edge's carriers at 300 K", "program": "The DFT code and BoltzTraP2 26.3.1"}, "notes": ["A carrier's mass is the harmonic mean over directions.", "The distance to the next band is the least at one k-point, among the states within 0.1 eV of the edge.", "A density-of-states mass gives the effective density of states at 300 K, and can lie under the conductivity mass where a band isn't parabolic.", "Values are capped at 50 mₑ. A heavier mass is only rough, and the interpolation's noise can make it far too light.", "Coordinates of k are in the reciprocal axes of the conventional cell.", "The remaining notes are on the crystal's structure and ground state.", "The gap of a halide in r²SCAN is typically 25 to 35% too narrow, by our tests."], "caution": "Some of these results are doubtful; see the notes after them.", "values": {"electron_mass_mₑ": 34, "electron_masses_by_direction_mₑ": {"in the ab plane": 23, "along c": "over 50"}, "electron_density_of_states_mass_mₑ": 23, "effective_density_of_conduction_states_at_300_K_per_cm3": 2.7e+21, "conduction_bottom_at": "zone-boundary point k = (0.5, 0.5, 0)", "distance_to_the_next_conduction_band_eV": 0.7, "hole_mass_mₑ": 26, "hole_masses_by_direction_mₑ": {"in the ab plane": 28, "along c": 23}, "hole_density_of_states_mass_mₑ": 32, "effective_density_of_valence_states_at_300_K_per_cm3": 4.5e+21, "valence_top_at": "near k = (0.11, 0.23, 0.96)", "distance_to_the_next_valence_band_eV": 0.0}, "structure": {"cell": {"a": 5.157, "c": 10.922}, "sites": [["Li", "2a", 0, 0, 0], ["Li", "2c", 0, 0.5, 0.25], ["Sr", "2b", 0, 0, 0.5], ["Hf", "2d", 0, 0.5, 0.75], ["F", "8g", 0.1304, 0.2849, 0.9077], ["F", "8g", 0.1854, 0.7883, 0.3135]], "relaxed_in": "r²SCAN", "starting_structure": "a calculated one, made by putting other elements into a structure from the Materials Project or the Crystallography Open Database and relaxing it with the learned potential PET-OMat"}, "ground_state": {"method": "r²SCAN", "program": "dft", "energy_above_hull_meV_per_atom": 5, "magnetic_order": "none"}, "notes_on_the_results": {"notes": ["Electrons, whose edge lies at the zone-boundary point k = (0.5, 0.5, 0): 22.6 mₑ in the ab plane and 8800 along c, with a harmonic mean of 33.9. Their density-of-states mass, with all bands and valleys, is 22.9 mₑ. At the edge's own wavevector, the next band lies 1.05 eV higher. Among the states within 0.1 eV of the edge, that vertical distance falls to about 0.70 eV."], "on_the_method": {"known_error": "We have no test on bands as narrow as its electrons' and holes', whose masses depend strongly on the functional, and whose real carriers often hop as small polarons."}}, "run_times": {"this_property": ["r²SCAN single point with band energies, 2 runs (12 atoms, 75 k-points): 11 s (bands at 1 k-point) and 26 s (bands at 67 k-points) on 4 vCPUs (Intel Xeon).", "r²SCAN single point with band energies, 3 runs (12 atoms, 75 k-points): from 6 s (bands at 137 k-points) to 12 s (bands at 320 k-points) on 16 vCPUs (AMD EPYC), summing to 29 s.", "BoltzTraP2, band interpolation and Boltzmann transport (12 atoms, 7 bands, 164 irreducible k-points): 7 s on 4 vCPUs (AMD EPYC).", "Together these used 11 vCPU-minutes."]}}